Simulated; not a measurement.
{"formula": "Rb4SnO4", "space_group": "P-1", "property": "Bader charges", "method": {"name": "r²SCAN, with Bader's analysis of the density", "program": "our DFT code", "known_error": "In our tests on over 100 crystals, our DFT code's and VASP's mean charges of an element differed by 0.01 e in the median, and by about 0.3 e at most, in perchlorates, where our DFT code's match a calculation with all the electrons."}, "notes": ["A Bader charge is not an oxidation state: in a salt it's usually smaller, and in an alloy it also counts how the atoms share the space.", "Our own script averages the atoms' charges, and gives any maximum of the density on a bond between two like atoms of a non-metal or metalloid to those atoms.", "The values leave out spin–orbit coupling.", "The remaining notes are on the crystal's structure and ground state.", "The gap in r²SCAN is typically 20 to 30% too narrow, by our tests."], "values": {"mean_charges_e": {"Rb": 0.83, "Sn": 2.23, "O": -1.38}, "mean_basin_volumes_Å3": {"Rb": 26.8, "Sn": 14.9, "O": 19.8}}, "structure": {"cell": {"a": 6.787, "b": 6.816, "c": 10.127, "alpha": 71.57, "beta": 79.09, "gamma": 66.5}, "sites": [["Rb", "2i", 0.2139, 0.4658, 0.1217], ["Rb", "2i", 0.2371, 0.2633, 0.5318], ["Rb", "2i", 0.2572, 0.9114, 0.3374], ["Rb", "2i", 0.278, 0.0065, 0.9426], ["Sn", "2i", 0.2747, 0.6564, 0.7475], ["O", "2i", 0.039, 0.7999, 0.8745], ["O", "2i", 0.1266, 0.6632, 0.5957], ["O", "2i", 0.4497, 0.3529, 0.8505], ["O", "2i", 0.4613, 0.8348, 0.6881]], "relaxed_in": "r²SCAN", "starting_structure": "a measured one from the Crystallography Open Database"}, "ground_state": {"method": "r²SCAN", "program": "our DFT code", "energy_above_hull_meV_per_atom": 0, "magnetic_order": "none"}, "run_times": {"this_property": ["Our DFT code, r²SCAN single point with Bader charges (18 atoms, 120 k-points): 13 s on 16 vCPUs (AMD EPYC)."]}}